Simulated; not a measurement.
{"formula": "Ga2Se3", "space_group": "Cc", "property": "infrared spectrum", "method": {"name": "r²SCAN, from the harmonic vibrations at Γ and the Born charges", "program": "our DFT code", "known_error": "In our tests of r²SCAN on 200 measured infrared and Raman lines of 41 crystals, half of the frequencies were within 1.6% and nine in ten within 7%, soft ones worst, but no intensity was compared with a measurement."}, "notes": ["By symmetry, the optical modes are 13A′ + 14A″, seen in both Raman and infrared spectra.", "The lines are at their harmonic, transverse frequencies. Stability away from Γ wasn't calculated. Only some are described one by one, mostly the strongest. Intensities are areas, averaged over directions and for a mole of the formula as it's written. A relative one has the largest as 100. Brackets give the direction of the field that is absorbed. Only the main shares of the kinetic energy are given. A line with no motion named may still stretch bonds.", "The remaining notes are on the crystal's structure and ground state.", "The gap in r²SCAN is typically 20 to 30% too narrow, by our tests."], "caution": "The crystal's structure or ground state is in some doubt; see the notes after the results.", "values": {"infrared_active_lines": 27, "strongest_line_cm-1": 214, "its_intensity_km_per_mol": 223, "total_intensity_km_per_mol": 1018, "highest_polar_longitudinal_frequency_cm-1": 298, "lines": [{"frequency_cm-1": 55, "symmetry": "A″ (∥ b)", "relative_intensity": 0, "raman_active": true, "kinetic_energy": "Se 62%, Ga 38%"}, {"frequency_cm-1": 211, "symmetry": "A′ (⊥ b)", "relative_intensity": 67, "raman_active": true, "kinetic_energy": "Se 57%, Ga 43%", "motion": "stretches Ga–Se"}, {"frequency_cm-1": 214, "symmetry": "A′ (⊥ b)", "relative_intensity": 100, "raman_active": true, "kinetic_energy": "Se 53%, Ga 47%", "motion": "stretches Ga–Se"}, {"frequency_cm-1": 215, "symmetry": "A″ (∥ b)", "relative_intensity": 11, "raman_active": true, "kinetic_energy": "Se 55%, Ga 45%", "motion": "stretches Ga–Se"}, {"frequency_cm-1": 221, "symmetry": "A′ (⊥ b)", "relative_intensity": 19, "raman_active": true, "kinetic_energy": "Se 55%, Ga 45%", "motion": "stretches Ga–Se"}, {"frequency_cm-1": 226, "symmetry": "A″ (∥ b)", "relative_intensity": 21, "raman_active": true, "kinetic_energy": "Ga 67%, Se 33%", "motion": "stretches Ga–Se"}, {"frequency_cm-1": 229, "symmetry": "A″ (∥ b)", "relative_intensity": 62, "raman_active": true, "kinetic_energy": "Ga 54%, Se 46%", "motion": "stretches Ga–Se"}, {"frequency_cm-1": 269, "symmetry": "A″ (∥ b)", "relative_intensity": 38, "raman_active": true, "kinetic_energy": "Ga 52%, Se 48%", "motion": "stretches Ga–Se"}, {"frequency_cm-1": 270, "symmetry": "A′ (⊥ b)", "relative_intensity": 72, "raman_active": true, "kinetic_energy": "Ga 53%, Se 47%", "motion": "stretches Ga–Se"}, {"frequency_cm-1": 284, "symmetry": "A′ (⊥ b)", "relative_intensity": 23, "raman_active": true, "kinetic_energy": "Ga 65%, Se 35%", "motion": "stretches Ga–Se"}], "all_absorbing_lines_cm-1": [55, 57, 66, 80, 87, 94, 103, 104, 115, 118, 125, 149, 189, 193, 193, 211, 214, 215, 219, 221, 226, 229, 236, 269, 270, 280, 284], "their_relative_intensities": [0, 3, 2, 8, 3, 0, 3, 3, 0, 0, 4, 6, 5, 2, 0, 67, 100, 11, 1, 19, 21, 62, 3, 38, 72, 0, 23]}, "structure": {"cell": {"a": 6.727, "b": 11.827, "c": 6.695, "beta": 108.64}, "sites": [["Ga", "4a", 0, 0.0852, 0], ["Ga", "4a", 0.0321, 0.2512, 0.5035], ["Se", "4a", 0.1341, 0.4146, 0.3634], ["Se", "4a", 0.145, 0.2566, 0.8899], ["Se", "4a", 0.1619, 0.0781, 0.3851]], "relaxed_in": "r²SCAN", "starting_structure": "a measured one from the Crystallography Open Database"}, "ground_state": {"method": "r²SCAN", "program": "our DFT code", "energy_above_hull_meV_per_atom": 0, "magnetic_order": "none"}, "notes_on_the_results": {"notes": ["The Born charges, as means over directions and each element's atoms, are 2.66 for Ga and −1.77 for Se.", "The remaining notes are on the crystal's structure and ground state.", "Only estimates put some other structures of this formula higher, so one may still be lower. They rest partly on a stored DFT result in VASP's r²SCAN, shifted by a fit to the scale of our DFT code's r²SCAN, and partly on a structure that a learned potential relaxed, and DFT didn't."]}, "run_times": {"this_property": ["Our DFT code, r²SCAN DFPT Γ-point phonons, permittivity and Born charges with their ground state (10 atoms, 4×4×4 k-mesh, 8×8×8 k-mesh for the field's response in a reduced basis): 15 min on 16 vCPUs (Intel Xeon)."]}}